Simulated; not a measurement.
{"film": "amorphous Ga–Zn oxide (Ga:Zn = 1:5)", "defect": "one Cl in place of an O", "series": "Cl atoms in place of O in amorphous Ga–Zn oxide (Ga:Zn = 1:5), from site to site", "method": "Plane-wave PAW DFT in our DFT code, at the one k-point (¼, ¼, ¼) and at the film's own fixed lattice. r²SCAN found the structures, with the middle of a smooth cutoff at 330 eV in the searches and then at 540 eV. HSE06, DD-PBE0 and HISS are single points at those structures, at 510 eV. DD-PBE0 has 1/ε∞ = 0.288 of exact exchange, by the film's calculated ε∞, and HISS is a double range-separated hybrid. An even number of electrons was relaxed without spin, and then tested for a lower magnetic state in r²SCAN, but not in the hybrids. \"HSE06, relaxed\" is no single point, but has each structure converged again in HSE06. At each charge DFT relaxed starting structures about the site. Where a first round of those gave a form of the wanted sort, with an even number of electrons, a learned potential proposed more. The lowest form of that sort was taken, which needn't be the lowest in the cell. Where hops were searched, it then settled, step by step, into any lower minimum that it reaches with its charge kept, either over less than 0.2 eV or, if that minimum is no hop away, by a way no higher than its lowest hop. The film wasn't annealed about it. At +1 it's the ion Cl⁻ at the chosen O's site, or within 2.5 Å of it. At −1, r²SCAN searched for a form that traps two further electrons on metals, of which one lies within 4.2 Å of that site or of the ion. Where there is none, or the level (+1/−1) lies over the conduction edge, it's a shallow donor as far as this search shows, and any such trap is at most metastable. Its starts had the ion at or beside its site, so that form and level are for an ion that has had no time to diffuse away. Parting into a neutral vacancy and a distant ion is often lower, and is estimated apart, where both were calculated. That adds the vacancy's formation energy to that of the added ion that is its cell's lowest in r²SCAN, with no interaction or barrier. Charge 0 wasn't searched, since all three traps of one electron that we tested gave it to the band in a larger cell. A formation energy has the Fermi level at the same method's conduction edge, counts Cl from ½Cl₂ and O from ½O₂ at rest, and has Kumagai and Oba's correction for a charge's images. A level (q/q′) is the Fermi level at which those charges' lowest forms tie. Unless they say otherwise, levels are counted from the same method's conduction edge in the perfect cell, with its atoms at rest, so a positive one is in the band. The valence edge is that cell's highest filled level, and a level under it means that the holes would rather be in the band. Two charges' forms may lie at different places, and what is calculated from both then includes the energy of that move. The edges are from a 2×2×2 mesh through Γ. Electrons that spread over more than a quarter of the atoms are the band's, and give no value. Atoms' charges and spins, lengths and harmonic wavenumbers are r²SCAN's, the last with all but the defect's own atoms held. A free energy adds the ideal gases, those atoms' modes and an O₂'s spin states, less the chosen O's three modes for each O of the film that those atoms include or replace, and no other change in the film's vibrations or edges. To see whether the glass itself had relaxed, each of r²SCAN's forms was undone and relaxed, which can miss a gain. A form one hop away wasn't, and may include one. It's the end of a hop that was recorded, and others may end lower. In, Ga and Zn count as bonded to O, F or N within 2.65, 2.35 and 2.5 Å, and to Cl within 0.35 more. Two anions are bonded within 2.1 Å, or 2.3 with Cl. A metal's count of O leaves out an added O₂. Its bond to O is broken or made if it passes that length by 0.15 Å on both sides. Coordinates are in Å from the middle of the defect's anions, or from the O that has most of a lone hole, as are a form's distances to the chosen site and to other forms. The film's change leaves out any atom that is added or taken out, with its bonds.", "film's_making": "The film is modelled by 7 cubic, periodic and stoichiometric cells of 150 atoms, with no surface and no hydrogen of their own. A learned potential cooled each from a melt, at 30 K/ps from 1,900 to 700 K, at no pressure. Most compositions were cooled more slowly, but those like this one then tend to crystallise. 1 more of this film's cells was dropped for beginning to crystallise. r²SCAN relaxed the cells to zero pressure, though a cube keeps a shear stress of about 1 GPa, and aged them: it put a vacancy (neutral, and +2) or a proton at each O, or a hydride beside each metal atom, relaxed, undid that and relaxed again, and kept any form that was over 0.04 eV lower with no O–O or metal–metal bond. A wider search can still find lower ones. A sputtered or ALD film isn't made so, and its structure may differ.", "known_errors": "At 30 sites of ten such defects in three compositions, r²SCAN's search was repeated with up to twice the starts and other random shakes. Of their 55 forms, 51 kept their energy within 0.05 eV. The other four differed by 0.3 to 0.5 eV (20 to 35% of r²SCAN's mean gap), two each way, so a search can miss a lower form. The two that fell were among the five traps beside F or Cl, so the level (+1/−1) may well be too high, there by 0.15 eV. In cells four times as large, relaxed again in r²SCAN at the lower cutoff and with no new search, 55 formation energies moved by 0.13 eV, and 39 levels by 0.12 (root mean squares; both about 9% of that gap). Those of charged added O, of two holes and of two trapped electrons moved by up to 0.5. At the same structures, 16 r²SCAN levels differed in VASP by 0.04 eV, and 47 formation energies by 0.08 (root mean squares; 3 and 6% of that gap). At 15 sites this defect's formation energy at +1 was higher there, by 0.13 eV (9%) on average, for a reason that we haven't traced. From each method's conduction edge, 27 two-electron levels of added O, and of N, F or Cl in an O's place, lay on average 0.60 eV higher in r²SCAN than in the RPA with G₀W₀'s edge, and 0.42 higher in HSE06 (20 and 14% of G₀W₀'s gap). DD-PBE0's and HISS's differed from the RPA's by 2 and 4% of it (root mean squares).", "lab_check": "No energy or level of this defect in an amorphous film was compared with a measurement, so those and their trends with composition are unchecked. In crystals, the enthalpies of making ZnCl₂, GaCl₃ and InCl₃ from their metals' oxides and Cl₂, with O₂ given off, were compared with measured ones, at 298 K and with r²SCAN's harmonic modes. HSE06's were 0.06 eV off for each Cl (a root mean square; 25% of these small enthalpies), within our bar of 0.2 eV, r²SCAN's 28%, DD-PBE0's 24% and HISS's 9%. HSE06's changes between metals were off by 12% of the measured changes, within our bar of 50%. None has dispersion, which would lower these open crystals, so errors may cancel there. HSE06's gap of amorphous InGaZnO₄ is 21% under measured ones, and DD-PBE0's and HISS's are 8 to 9% over.", "cell": {"atoms": "Ga12 Zn60 O78", "side_Å": 12.41, "film's_density_g/cm³": 5.27}, "site": "cell 3, site 84 (Ga2Zn), an O that was chosen at random, apart from its cell's others", "that_O_in_the_perfect_film": {"its_metals_(and_how_many_O_each_has)": "Ga at 1.82 Å (4 O), Ga at 1.84 Å (4 O), Zn at 1.98 Å (4 O)", "Bader_charge_e": -1.34, "electron's_potential_energy_over_the_mean_at_O_eV": -0.28}, "cell's_gap_eV": {"r²SCAN": 1.32, "HSE06": 2.51, "DD-PBE0": 3.58, "HISS": 3.39, "HSE06, relaxed": 2.53}, "calculated_static_permittivity_in_the_correction": 11.1, "charges": [{"charge": "+1", "starting_structures": "33, of which 1 went to another place or bonding", "it_is": "a chloride ion", "its_anions": [{"atom": "Cl", "its_metals_(and_how_many_O_each_has)": "Zn at 2.34 Å (3 O), Ga at 2.58 Å (4 O)", "Bader_charge_e": -0.68}], "from_the_chosen_site_Å": 0.28, "film's_change": {"furthest_move": "Zn by 1.20 Å", "move_over_0.5_Å": "1 Zn, 2 Ga and 3 O", "bonds_broken": "4 Zn–O", "bonds_made": "2 Ga–O"}, "its_own_atoms'_wavenumbers_cm⁻¹": [250, 231, 101], "formation_energy_eV": {"r²SCAN": 1.89, "HSE06": 2.31, "DD-PBE0": 2.76, "HISS": 2.84, "HSE06, relaxed": 2.31}, "of_which_the_images'_correction_in_r²SCAN_eV": 0.11, "to_add_for_a_free_energy_eV": {"against": "1 bar of Cl₂ and 0.2 bar of O₂"}}, {"charge": "−1", "starting_structures": "43, of which 20 shared their charge with a band, or had no bond to hold it", "it_is": "a chloride ion, with two electrons trapped near it", "its_anions": [{"atom": "Cl", "its_metals_(and_how_many_O_each_has)": "Zn at 2.31 Å (3 O), Zn at 2.33 Å (3 O)", "Bader_charge_e": -0.66}], "trapped_electrons": {"of_the_highest_filled_level": "Ga with 3 O has 24% (and gains 0.81 e), Zn with 3 O has 17% (and gains 0.38 e)", "closest_of_those_metals": "Ga–Zn at 2.48 Å, against 3.18 in the perfect film"}, "from_the_chosen_site_Å": 3.75, "film's_change": {"furthest_move": "Zn by 1.78 Å", "move_over_0.5_Å": "1 Zn, 2 O and 1 Ga", "bonds_broken": "3 Zn–O", "bonds_made": "1 Ga–O and 1 Zn–O"}, "atoms_within_3.5_Å_xyz": "Cl 0.00 0.00 0.00; Zn -1.46 -1.45 1.05; Zn 2.20 -0.62 -0.46; Zn -0.98 1.29 -2.40; O -1.45 2.53 -1.01; O 2.85 -0.52 1.37; O -3.03 -0.47 1.08; O -1.63 -2.16 -1.92; Zn 0.30 -2.08 -2.58; O -0.06 -0.27 -3.34; O 2.82 0.56 -1.87; Zn 1.99 0.98 2.63; O 2.08 -2.27 -1.56", "its_own_atoms'_wavenumbers_cm⁻¹": [258, 182, 110], "trapped_electrons'_Kohn–Sham_level_from_the_conduction_edge_eV": {"r²SCAN": -0.65, "HSE06": -1.4, "DD-PBE0": -2.36, "HISS": -1.96, "HSE06, relaxed": -1.4}, "formation_energy_eV": {"r²SCAN": 1.98, "HSE06": 1.89, "DD-PBE0": 1.47, "HISS": 1.78, "HSE06, relaxed": 1.88}, "of_which_the_images'_correction_in_r²SCAN_eV": 0.12, "to_add_for_a_free_energy_eV": {"against": "1 bar of Cl₂ and 0.2 bar of O₂"}}], "between_the_charges'_forms_in_r²SCAN_Å": {"+1 and −1": 3.8}, "levels_from_the_conduction_edge_eV": {"(+1/−1)": {"r²SCAN": 0.05, "HSE06": -0.21, "DD-PBE0": -0.65, "HISS": -0.53, "HSE06, relaxed": -0.22}}, "stablest_of_these_charges_at_the_conduction_edge,_before_any_hop": {"r²SCAN": "+1", "HSE06": "−1", "DD-PBE0": "−1", "HISS": "−1", "HSE06, relaxed": "−1"}, "those_methods_agree_on_it": false, "formation_energy_of_this_site's_bare_vacancy,_before_any_settling_elsewhere,_by_charge_eV": {"+2": {"r²SCAN": 3.82, "HSE06": 4.17, "DD-PBE0": 5.14, "HISS": 5.16, "HSE06, relaxed": 4.18}, "0": {"r²SCAN": 4.05, "HSE06": 3.88, "DD-PBE0": 3.98, "HISS": 4.35, "HSE06, relaxed": 3.88}}, "energy_of_filling_it_from_½Cl₂,_with_electrons_at_the_conduction_edge_eV": {"from charge 0 to +1": {"r²SCAN": -2.15, "HSE06": -1.58, "DD-PBE0": -1.22, "HISS": -1.51, "HSE06, relaxed": -1.57}, "from charge +2 to +1": {"r²SCAN": -1.93, "HSE06": -1.86, "DD-PBE0": -2.38, "HISS": -2.32, "HSE06, relaxed": -1.87}}, "if_it_parts_into_that_vacancy_and_a_distant_ion": {"added_ions_compared_in_this_cell": 1, "level_(+1/−1)_with_that_sum,_from_the_conduction_edge_eV": {"r²SCAN": 0.2, "HSE06": -0.06, "DD-PBE0": -0.49, "HISS": -0.36, "HSE06, relaxed": -0.07}}, "notes": ["At charge −1 the ion lies 3.8 Å from its site, so that form may be better seen as an added ion near a neutral vacancy.", "In r²SCAN it's a shallow donor here, unless the ion can leave its site behind, and this form at −1 is at most metastable."], "note_on_the_runs": "A run of rough relaxations has up to four, with the time of all and the steps of the longest.", "run_times": ["rough r²SCAN relaxations of a search, in our DFT code, 39 runs (150 atoms): 62 to 2,854 s each on 4 vCPUs (AMD EPYC, Intel Xeon).", "relaxations with a learned potential, and not DFT (150 atoms): 6 s on one shared H100.", "r²SCAN relaxation and single point, in our DFT code, 3 runs (150 atoms): 186 to 212 s each on 8 vCPUs (AMD EPYC, Intel Xeon).", "single points in HSE06, DD-PBE0, HISS, with the search for lower states, in our DFT code, 3 runs (150 atoms): 39 to 57 s each on one H100.", "HSE06 relaxation and single point, in our DFT code, 3 runs (150 atoms): 21 to 30 s each on one H100.", "r²SCAN force constants by finite differences, in our DFT code, 3 runs (150 atoms): 182 to 196 s each on 8 vCPUs (AMD EPYC, Intel Xeon).", "the molecule Cl₂ in each method, with its modes, in our DFT code (2 atoms): 319 s on 8 vCPUs (Intel Xeon).", "the molecule O₂ in each method, in our DFT code (2 atoms): 270 s on 8 vCPUs (AMD EPYC).", "single points in r²SCAN, HSE06, DD-PBE0, HISS, with the search for lower states, in our DFT code (150 atoms): 154 s on one H100.", "single points in HSE06, with the search for lower states, in our DFT code (150 atoms): 33 s on one H100."]}